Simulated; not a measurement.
{"formula": "Ba3Ag4Al2", "space_group": "C2/m", "property": "Bader charges", "method": {"name": "r²SCAN, with Bader's analysis of the density", "program": "our DFT code", "known_error": "In our tests on over 100 crystals, our DFT code's and VASP's mean charges of an element differed by 0.01 e in the median, and by about 0.3 e at most, in perchlorates, where our DFT code's match a calculation with all the electrons."}, "notes": ["Sites are numbered by element in the order of the structure's list, and are given only where an element's atoms differ by 0.05 e or more.", "A Bader charge is not an oxidation state: in a salt it's usually smaller, and in an alloy it also counts how the atoms share the space.", "Our own script averages the atoms' charges, and gives any maximum of the density on a bond between two like atoms of a non-metal or metalloid to those atoms.", "Electrons between the atoms, as in an electride, count as an atom's unless the density has a maximum there."], "structure": {"cell": {"a": 12.477, "b": 4.797, "c": 9.533, "beta": 112.02}, "sites": [["Ba", "2a", 0, 0, 0], ["Ba", "4i", 0.3768, 0, 0.3124], ["Ag", "4i", 0.1394, 0, 0.42], ["Ag", "4i", 0.276, 0, 0.9267], ["Al", "4i", 0.3334, 0, 0.6742]], "relaxed_in": "r²SCAN", "starting_structure": "a calculated one from the Alexandria database"}, "values": {"mean_charges_e": {"Ba": 1.21, "Ag": -1.13, "Al": 0.45}, "charges_of_unlike_sites_e": {"Ba1": 1.26, "Ba2": 1.19, "Ag1": -1.36, "Ag2": -0.9}, "mean_basin_volumes_Å3": {"Ba": 29.8, "Ag": 33.3, "Al": 20.9}}, "ground_state": {"method": "r²SCAN", "program": "our DFT code", "energy_above_hull_meV_per_atom": 55, "magnetic_order": "none"}, "run_times": {"this_property": ["Our DFT code, r²SCAN single point with Bader charges (9 atoms, 450 k-points): 18 s on 16 vCPUs (AMD EPYC)."]}}